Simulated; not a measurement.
{"formula": "RbBaVS4", "space_group": "P2_1/m", "property": "effective masses", "method": {"name": "r²SCAN+rVV10 without spin–orbit coupling or phonons, as the bare bands' conductivity masses, averaged over each edge's carriers at 300 K", "program": "The DFT code and BoltzTraP2 26.3.1", "known_error": "In our tests against HSE06 with spin–orbit coupling, r²SCAN's mean masses were 8% off for the electrons of 12 semiconductors and 13% off for the holes of nine, which were mostly too light."}, "notes": ["A carrier's mass is the harmonic mean over directions.", "The distance to the next band is the least at one k-point, among the states within 0.1 eV of the edge.", "Values are capped at 50 mₑ. A heavier mass is only rough, and the interpolation's noise can make it far too light.", "Coordinates of k are in the reciprocal axes of the conventional cell.", "The remaining notes are on the crystal's structure and ground state.", "The gap in r²SCAN+rVV10 is typically 20 to 30% too narrow, by our tests."], "structure": {"cell": {"a": 6.642, "b": 6.748, "c": 9.319, "beta": 109.3}, "sites": [["Rb", "2e", 0.1688, 0.25, 0.4112], ["Ba", "2e", 0.2805, 0.25, 0.9693], ["V", "2e", 0.6753, 0.25, 0.7859], ["S", "2e", 0.8378, 0.25, 0.0308], ["S", "2e", 0.8963, 0.25, 0.6641], ["S", "4f", 0.528, 0.0026, 0.2685]], "relaxed_in": "r²SCAN+rVV10", "starting_structure": "a calculated one from the Alexandria database"}, "values": {"electron_mass_mₑ": 2.7, "electron_masses_by_direction_mₑ": {"along b": 1.5, "at 13° from [101]": 3.9, "at 7° from [10−1]": 4.7}, "electron_density_of_states_mass_mₑ": 3.5, "effective_density_of_conduction_states_at_300_K_per_cm3": 1.7e+20, "conduction_bottom_at": "Γ", "distance_to_the_next_conduction_band_eV": 0.05, "hole_mass_mₑ": 1.6, "hole_masses_by_direction_mₑ": {"along b": 0.66, "along a": 2.9, "normal to the ab plane": "over 50"}, "hole_density_of_states_mass_mₑ": 3.6, "effective_density_of_valence_states_at_300_K_per_cm3": 1.7e+20, "valence_top_at": "zone-boundary point k = (0.5, 0, −0.5)", "distance_to_the_next_valence_band_eV": 0.07}, "ground_state": {"method": "r²SCAN+rVV10", "program": "dft", "energy_above_hull_meV_per_atom": 0, "magnetic_order": "none"}, "notes_on_the_results": {"notes": ["Holes, whose edge lies at the zone-boundary point k = (0.5, 0, −0.5): 0.66 mₑ along b, 2.86 along a and 200 normal to the ab plane, with a harmonic mean of 1.60. Their density-of-states mass, with all bands and valleys, is 3.63 mₑ. At the edge's own wavevector, the next band lies 0.12 eV lower. Among the states within 0.1 eV of the edge, that vertical distance falls to about 0.07 eV."]}, "run_times": {"this_property": ["r²SCAN+rVV10 single point with band energies, 5 runs (14 atoms, 24 k-points): from 9 s (bands at 48 k-points) to 42 s (bands at 320 k-points) on 16 vCPUs (Intel Xeon), summing to 1.8 min.", "r²SCAN+rVV10 single point with band energies (14 atoms, 24 k-points, bands at 2 k-points): 16 s on 4 vCPUs (Intel Xeon).", "BoltzTraP2, band interpolation and Boltzmann transport (14 atoms, 8 bands, 552 irreducible k-points): 5 s on 4 vCPUs (AMD EPYC).", "Together these used 29 vCPU-minutes."]}}